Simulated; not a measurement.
{"formula": "Ba2NiWO6", "space_group": "Fm-3m", "property": "altermagnetism and spin splitting", "method": {"name": "r²SCAN+U (U = 2.4 eV on Ni and 3 eV on W)", "program": "dft", "known_error": "Its classing of a given order agreed with a second analysis for all 137 antiferromagnets in our tests, so it is as sure as the calculated order and structure."}, "notes": ["In the calculated order, spins are opposed in half of the Ni–Ni pairs at 5.72 Å and in all at 8.09 Å. The real crystal's pattern can be another.", "The values leave out spin–orbit coupling.", "The remaining notes are on the crystal's structure and ground state.", "In our tests on oxides of divalent Mn or Ni, the gap in r²SCAN with a U was mostly too narrow, by up to 1.8 eV.", "r²SCAN+U can choose the wrong magnetic order, or give one to a crystal that really has none."], "structure": {"cell": {"a": 8.087}, "sites": [["Ba", "8c", 0.25, 0.25, 0.25], ["Ni", "4a", 0, 0, 0], ["W", "4b", 0.5, 0.5, 0.5], ["O", "24e", 0.2615, 0, 0]], "relaxed_in": "r²SCAN+U (U = 2.4 eV on Ni and 3 eV on W)", "starting_structure": "a measured one from the Crystallography Open Database"}, "values": {"is_altermagnet": false, "largest_spin_moment_within_a_sphere_μB": 1.73}, "measured": ["Measured: ordered moment 2.3 μB (perovskite, for Ni, neutron diffraction)."], "ground_state": {"method": "r²SCAN+U", "program": "dft", "energy_above_hull_meV_per_atom": 0, "magnetic_order": "antiferromagnetic"}, "notes_on_the_results": {"notes": ["It isn't an altermagnet, since a translation takes one spin's atoms to the other's, which makes the two spins' bands the same at every k-point. None of the orders that were searched is one."]}}